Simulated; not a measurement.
{"formula": "Sc4SbPTe2", "space_group": "P2/m", "property": "Mössbauer parameters", "of": {"nucleus": "121Sb"}, "method": {"name": "r²SCAN", "program": "dft", "known_error": "In our tests its isomer shifts missed 16 measured ones by 0.5 mm/s on average, and its quadrupole couplings missed 83 measured ones of various elements, three of them Sb's, by 10% in the median."}, "notes": ["The parameters are for atoms at rest. Velocities are for the γ ray of 37.13 keV. The coupling is eQVzz, for the ground level's tabulated quadrupole moment Q of −543 mb (Stone, IAEA, INDC(NDS)-0833, 2021).", "The isomer shift is against InSb, from the density at the nucleus by a straight line that is fitted to the measured shifts of 16 sites. In our tests that line put InSb itself at +0.47 mm/s, and not at zero. How well it ranks similar crystals hasn't been tested.", "Spin–orbit coupling is left out, which can move the gradients at and beside Sb and Te. In our tests it moved some heavy elements' by next to nothing, and Bi's in Bi₂Se₃ by over half."], "caution": "Some of these results are doubtful; see the notes after them.", "structure": {"cell": {"a": 7.042, "b": 4.026, "c": 7.101, "beta": 109.08}, "sites": [["Sc", "2m", 0.2809, 0, 0.7867], ["Sc", "2n", 0.2636, 0.5, 0.2231], ["Sb", "1a", 0, 0, 0], ["P", "1e", 0.5, 0.5, 0], ["Te", "1f", 0, 0.5, 0.5], ["Te", "1g", 0.5, 0, 0.5]], "relaxed_in": "r²SCAN", "starting_structure": "a calculated one from the Alexandria database"}, "values": {"sites": {"Sb": {"isomer_shift_mm_per_s": 1.52, "quadrupole_coupling_mm_per_s": 0.15, "Vzz_1e21_V_per_m2": -0.34, "asymmetry": 0.52, "Vzz_axis": "towards a neighbouring Sc"}}}, "ground_state": {"method": "r²SCAN", "program": "dft", "energy_above_hull_meV_per_atom": 57, "magnetic_order": "none"}, "notes_on_the_results": {"notes": ["At Sb, a coarser mesh of k-points changes the quadrupole coupling by 0.01 mm/s.", "By Löwdin's projections, Sb's valence shell holds 1.57 s and 4.10 p electrons, of which the p orbital along the axis of Vzz holds 1.37 electrons, and the two across it 1.37 each on average. These counts move charge from anions to cations, so they compare only between sites with like neighbours, and to about 0.03 electron. In our tests an imbalance of under 0.2 electron followed the gradient poorly. In a few test crystals an s electron was worth about −19 mm/s of shift, and a p electron +1."]}, "run_times": {"this_property": ["r²SCAN single point with electric field gradients, 2 runs (8 atoms): 16 s (960 k-points) and 38 s (2,000 k-points) on 16 vCPUs (AMD EPYC).", "r²SCAN single point (8 atoms, 432 k-points): 17 s on 16 vCPUs (AMD EPYC).", "Together these used 19 vCPU-minutes."]}}